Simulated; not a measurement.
{"formula": "Ca4TbO(BO3)3", "space_group": "Cm", "property": "refractive index and optical absorption", "method": {"name": "r²SCAN by independent particles, moved to HSE06's gap, without excitons, local fields, phonons or spin–orbit coupling", "program": "our DFT code"}, "notes": ["The 4f electrons of Tb are held in the core, so every transition from or to them is missing, and the real crystal can absorb light below these onsets.", "The onsets share the error of HSE06's gap. In our tests on 19 crystals other than halides to which it gave over 6 eV, HSE06 missed the measured gap, mostly an edge of absorption, by 0.65 eV on average, and was usually too narrow.", "The remaining notes are on the crystal's structure and ground state.", "Tb is calculated as trivalent, with its 4f electrons held in the core, so their moment and levels are left out. Its PAW file is pslibrary's, regenerated with an added f projector that was set by agreement with VASP.", "Tb's filled 4f level can really lie above the anions' bands, and narrow the gap greatly.", "The gap in r²SCAN is usually too narrow, unless a real 4f level lies inside it."], "values": {"refractive_index_at_long_wavelengths": 1.71, "electronic_permittivity": 2.93, "refractive_index_at_589_nm": 1.73, "refractive_index_at_589_nm_by_polarisation": {"at 19° from c": 1.71, "along b": 1.73, "at 30° from a": 1.74}, "birefringence_at_long_wavelengths": 0.029, "birefringence_at_589_nm": 0.03, "abbe_number": 59, "onset_of_direct_absorption_at_1_per_μm_eV": 6.92, "onset_above_band_gap_eV": 0.71, "onset_of_direct_absorption_at_10_per_μm_eV": 7.56, "direct_absorption_at_589_nm_per_μm": 0, "efficiency_of_an_ideal_solar_cell_0.5_μm_thick_by_direct_absorption_percent": 0.0}, "structure": {"cell": {"a": 8.064, "b": 15.968, "c": 3.536, "beta": 101.28}, "sites": [["Ca", "4b", 0, 0.1122, 0], ["Ca", "4b", 0.1215, 0.3171, 0.3268], ["Tb", "2a", 0.3605, 0, 0.6739], ["B", "2a", 0.7324, 0, 0.3723], ["B", "4b", 0.309, 0.1938, 0.7545], ["O", "2a", 0.1879, 0, 0.0945], ["O", "2a", 0.5581, 0, 0.2757], ["O", "4b", 0.1508, 0.1722, 0.5574], ["O", "4b", 0.3188, 0.4252, 0.4205], ["O", "4b", 0.3298, 0.2683, 0.9521], ["O", "4b", 0.4458, 0.1414, 0.75]], "relaxed_in": "r²SCAN", "starting_structure": "a calculated one from the Open Quantum Materials Database"}, "ground_state": {"method": "r²SCAN", "program": "our DFT code", "energy_above_hull_meV_per_atom": 2, "magnetic_order_without_4f_moments": "none"}, "notes_on_the_results": {"notes": ["Every transition is moved up by 1.11 eV, which makes the least direct gap 6.21 eV, as in HSE06. That is also its band gap.", "The transition across r²SCAN's least direct gap, at Γ, is weak: its Kane energy 2|p|²/m is 0.05 eV, as a mean over polarisations. The first transition at that point whose mean Kane energy is 1 eV or more lies 0.82 eV higher.", "Direct absorption that is under 1 per μm, but can still matter in a thick piece, begins at the least direct gap of 6.21 eV.", "Some polarisation reaches 1 per μm at 6.87 eV, and at 7.02 eV all of them do, a spread of 0.15 eV. The first polarisation lies nearly perpendicular to the ab plane and the last nearly perpendicular to the bc plane, 85° apart.", "Up to 13 eV, the mean ε₂, smoothed, has peaks of 4.2 at 9.8 eV and 3.8 at 11.9 eV."], "on_the_method": {"known_error": "We have no test with 4f electrons held in the core, and in our tests on 54 other crystals with direct gaps over 1.2 eV, it missed the refractive index measured below the gap by 3% on average."}}, "run_times": {"this_property": ["Our DFT code, HSE06 single point with band energies (18 atoms, 24 k-points, bands at 3 k-points): 72 s on 16 vCPUs (AMD EPYC).", "Our DFT code, r²SCAN single point with independent-particle optics, 2 runs (18 atoms, 81 k-points): 34 s (1 k-point for the optics, 58 empty bands) and 8.5 min (76 empty bands) on 4 vCPUs (AMD EPYC).", "Together these used 56 vCPU-minutes."]}}